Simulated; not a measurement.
{"formula": "K3Hg2IrO6", "space_group": "C2/m", "property": "magnetic ground state among collinear orders", "method": {"name": "r²SCAN", "program": "dft", "known_error": "On oxides and halides that come out as metals without a U in our tests, it told rightly whether a magnet has a net moment or is an antiferromagnet in 25 of 44, and gave moments to 32 of 38 that have no magnetic order. Its competing phases and elements may have used any of our builds. Put on one zero, their energies agreed within 0.13 meV per atom in nine of ten, but about one magnetic run in fifty ended in another state."}, "notes": ["The moments are spins alone, and a site's is that within a sphere whose radius is about 0.4 of its atom's shortest bond. That holds only a third to three quarters of a 4d or 5d ion's spin.", "A label such as O1 counts that element's sites, in the structure's order.", "The values with spin–orbit coupling rest on a further run, with no atom moved and the spins started along c. All the others leave it out.", "The ground state's two gaps alone don't show whether spin–orbit coupling has inverted the bands.", "Without a U, r²SCAN can turn an insulating oxide or halide with moments into a metal.", "The magnetic orders were compared without spin–orbit coupling, which is strong on Ir, and can change which is lowest.", "r²SCAN can give a metal moments that are too large, or that the real one lacks, and can choose the wrong order."], "caution": "Some of these results are doubtful; see the notes after them.", "values": {"magnetic_order": "antiferromagnetic", "kind_of_order_is_decided_in_this_method": false, "net_moment_μB_per_formula_unit": 0.0, "site_moments_μB": {"Ir": [0.84, -0.84], "O1": [0.14, -0.14], "O2": [0.11, -0.11]}, "with_spin_orbit": {"sizes_of_spin_moments_μB": {"Ir": 0.74}}, "without_it_on_the_same_k_points": {"sizes_of_spin_moments_μB": {"Ir": 0.84}}, "list_of_orders": [{"order": "the ground state's order (spins opposed in none of the Ir–Ir pairs at 5.97 Å, none at 6.02 Å and all at 6.10 Å)", "energy_meV_per_magnetic_atom": -2.5}, {"order": "parallel spins", "energy_meV_per_magnetic_atom": 0}, {"order": "spins opposed in none of the Ir–Ir pairs at 5.97 Å, half at 6.02 Å and all at 6.10 Å", "energy_meV_per_magnetic_atom": 19.5}, {"order": "spins opposed in none of the Ir–Ir pairs at 5.97 Å, all at 6.02 Å and all at 6.10 Å", "energy_meV_per_magnetic_atom": 69}, {"order": "spins opposed in all of the Ir–Ir pairs at 5.97 Å, half at 6.02 Å and none at 6.10 Å (0.7 μB on Ir)", "energy_meV_per_magnetic_atom": 113}]}, "structure": {"cell": {"a": 5.968, "b": 10.454, "c": 6.103, "beta": 107.73}, "sites": [["K", "2a", 0, 0, 0], ["K", "4g", 0, 0.3231, 0], ["Hg", "4h", 0, 0.1627, 0.5], ["Ir", "2d", 0, 0.5, 0.5], ["O", "4i", 0.2977, 0, 0.7002], ["O", "8j", 0.2037, 0.3643, 0.6805]], "relaxed_in": "r²SCAN", "starting_structure": "a guess, made by putting other elements into a structure that a learned potential had relaxed, and scaling its cell"}, "ground_state": {"method": "r²SCAN", "program": "dft", "energy_above_hull_meV_per_atom": 39}, "notes_on_the_results": {"notes": ["By their coarse meshes of k-points, the list's energies can be several meV off.", "The magnetic order is undecided, since the lowest states are too close to rank with confidence. One of them has a net moment of 2.0 μB per formula unit, and the values are for another. Spins are parallel out to 6.02 Å, and opposed in all of the Ir–Ir pairs at 6.10 Å and in all at 7.12 Å. The spins form alternating (001) layers, 5.8 Å apart.", "This is the lowest state found from eight collinear starts. The list's distances and energies, per Ir, are from rougher runs with fewer k-points, on the structure relaxed from parallel spins. With the full k-points, and relaxed only where that promised a gain, this state lies 2.7 meV per Ir below parallel spins. Relaxing this order promised next to no gain, so its structure is the one to which the parallel start relaxed. The list leaves out further states, from +80 up.", "By the formula's charges, its Ir has four 5d electrons, and in an octahedron spin–orbit coupling usually leaves such an ion with no moment (J = 0). So the real crystal may well have no moments on Ir, and no order of them. In our tests K₂OsBr₆ and Ba₂YIrO₆ kept their moments even with the coupling, though both are really non-magnetic (Warzanowski et al., doi:10.1103/PhysRevB.108.125120, 2023; and Hammerath et al., arXiv:1707.06027, 2017)."]}}